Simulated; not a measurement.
{"formula": "Ti2RhAl", "space_group": "I4/mmm", "property": "optical response and colour of a metal", "method": {"name": "r²SCAN", "program": "dft", "known_error": "In our tests on 21 metals, its reflectance near 633 nm missed the measured one by 4 percentage points in the median, but by 19 to 28 in copper, TiN and AuAl₂, and in an earlier test by 38 in VN."}, "notes": ["The spectrum is that of independent particles, without local fields or spin–orbit coupling. The free electrons' damping isn't calculated, but taken as 0.1 eV. The transitions between bands are smeared by 0.1 eV, and their lifetimes, which would smooth peaks and dips, are left out.", "A reflectance is a flat surface's at normal incidence, and the colour is that of its mirror reflection in daylight. They and ε are means over polarisations. The film is free-standing and has that mean ε, and the sunlight is AM1.5G. The sphere is far smaller than the wavelength, and a value for a range is a mean over photon energy.", "These are the figures of the magnetic order that is given, and can change much with that order. The plasma energy and colour can be far off if the moments are false.", "The lowest plasmon is taken as the first energy at which ε₁ rises through zero with an ε₂ under 2, or under 5 if that zero is sharp. The strongest peak of energy loss can lie far higher. Over 8 eV ε₁ often grazes zero, so the plasmon can be many eV wide, and another zero could have counted. Its energy hasn't been tested against measurement.", "The remaining notes are on the crystal's structure and ground state.", "r²SCAN can give a metal moments that are too large, or that the real one lacks, and can choose the wrong order."], "values": {"unscreened_plasma_energy_of_free_electrons_eV": 2.25, "least_unscreened_plasma_energy_over_polarisations_eV": 1.56, "polarisation_of_plasmon_and_onset": "across c", "lowest_plasmon_eV": 16.6, "interband_onset_eV": null, "reflectance_percent": {"450 nm": 51, "550 nm": 50, "633 nm": 52, "650 nm": 53}, "permittivity_at_633_nm": {"ε1": 2.1, "ε2": 19}, "interband_ε2": {"0.5 eV": 45, "0.75 eV": 68, "1 eV": 53, "1.25 eV": 35, "1.5 eV": 28, "2 eV": 19, "3 eV": 17, "5 eV": 9.8}, "colour_CIELAB": {"L*": 76, "a*": 0, "b*": -1, "C*": 1}, "sunlight_absorbed_by_an_opaque_piece_percent": 42, "daylight_through_a_10_nm_film_percent": 23, "width_of_hyperbolic_range_eV": 0.0, "absorption_of_a_small_sphere_in_water_um2_per_um3": {"400 to 700 nm": 14, "700 to 1350 nm": 4.3}, "mean_interband_ε2_from_800_to_2500_nm": 48}, "structure": {"cell": {"a": 4.24, "c": 13.612}, "sites": [["Ti", "4c", 0, 0.5, 0], ["Ti", "4e", 0, 0, 0.1319], ["Rh", "4d", 0, 0.5, 0.25], ["Al", "4e", 0, 0, 0.3596]], "relaxed_in": "r²SCAN", "starting_structure": "a calculated one from the Alexandria database"}, "ground_state": {"method": "r²SCAN", "program": "dft", "energy_above_hull_meV_per_atom": 64, "magnetic_order": "antiferromagnetic"}, "notes_on_the_results": {"notes": ["The free electrons' plasma energy is 2.25 eV (2.5 across c and 1.6 along c). The plasmon is given for light polarised across c, where the crystal conducts best. That polarisation's ε₁ first rises through zero at 0.27 eV, but with an ε₂ of 67 that is too damped to count as a plasmon. The lowest zero that is sharp, or has little loss, is the plasmon at 16.60 eV.", "Up to 8 eV, the mean ε₂ of the transitions between bands has a local peak of 68 at 0.8 eV. For light polarised across c, the ε₂ of the transitions between bands is already over 1 at 0.3 eV, the lowest energy that is looked at, so no onset is given. A clear window, in which it stays under 1 just above the plasmon, is looked for only where the plasmon lies under 5 eV.", "At 633 nm, by axis, ε is −0.36 + 16i across c and 7.0 + 24i along c. Depending on the polarisation, it reflects 51% across c and 53% along c, a contrast of 2 points.", "The absorption of a small sphere of it in water has no strong, clear peak between 0.5 and 5 eV, but rises to 53 μm² per μm³ by 5 eV. The sphere's plasmon needs ε₁ near −3.5 and a small ε₂.", "From 0.95 eV to 1.98 eV, ε₁ is negative for one polarisation and positive for another, and that is the widest of several such stretches. But to count as hyperbolic it has to be larger in size than ε₂ in both, and no such range is 0.05 eV wide. Within that stretch it comes nearest at 1.56 eV, where ε is −9.4 + 25i across c and 13 + 27i along c."]}, "run_times": {"this_property": ["r²SCAN single point with independent-particle optics (8 atoms, 800 k-points, 400-point k-mesh for the optics, 114 bands, k·p interpolation between the k-points, spin-polarised): 1.7 min on 16 vCPUs (Intel Xeon)."]}}